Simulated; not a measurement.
{"formula": "Pb2UTeO8", "space_group": "P2_1/c", "property": "large polarons", "method": {"name": "r²SCAN, by Fröhlich's model and Feynman's solution of it, from the band masses, the Born charges and the vibrations at Γ", "program": "dft", "known_error": "In our tests on six simple semiconductors and halides, the electrons' coupling lay within 20% of the value that follows from measurements in five (listed by Devreese, arXiv:cond-mat/0004497) and was half of it in CuCl (whose measured phonon we took from memory), and holes, edges of d or f bands and compounds of Pb, Bi or Po weren't tested."}, "notes": ["Spin–orbit coupling is left out. Where an edge is made of the levels of Pb or U or Te, other than s levels, it can change that carrier's mass severalfold, and the other values change with the mass.", "Masses are in electron masses, at the polar phonons' energy from each band edge, and α is the Fröhlich coupling. The model leaves out short-range forces, which can trap a carrier whatever its α.", "The remaining notes are on the crystal's structure and ground state.", "Where empty 5f levels set the gap, that in r²SCAN can be far narrower than a hybrid functional's, and we haven't tested it against measurement.", "With spin–orbit coupling a gap in r²SCAN is usually too narrow, so it needn't be nearer the real one than the gap without."], "values": {"electron_frohlich_coupling": null, "electron_polaron_binding_meV": null, "electron_polaron_mass_m_e": null, "hole_frohlich_coupling": 3.4, "hole_polaron_binding_meV": 171, "hole_polaron_mass_m_e": 3.2, "mean_longitudinal_polar_phonon_meV": 48}, "structure": {"cell": {"a": 5.769, "b": 7.809, "c": 7.965, "beta": 90.81}, "sites": [["Pb", "4e", 0.4951, 0.1657, 0.6856], ["U", "2a", 0, 0, 0], ["Te", "2c", 0, 0, 0.5], ["O", "4e", 0.1097, 0.0274, 0.7317], ["O", "4e", 0.1296, 0.7304, 0.9961], ["O", "4e", 0.2949, 0.0662, 0.0659], ["O", "4e", 0.297, 0.0826, 0.4344]], "relaxed_in": "r²SCAN", "starting_structure": "a measured one from the Crystallography Open Database"}, "ground_state": {"method": "r²SCAN", "program": "dft", "energy_above_hull_meV_per_atom": 0, "magnetic_order": "none"}, "notes_on_the_results": {"notes": ["ε∞ is 4.89 and ε₀ is 21.6, and 1/ε∞ − 1/ε₀, as a mean over directions, is 0.157. The longitudinal polar modes that screen most lie between 13 and 99 meV. One mean stands for them only roughly.", "Electrons, at Γ: their bands are flat in some direction, so they have no mass, and the model doesn't apply.", "Holes, at Γ: the conductivity mass is 1.4, and α uses ⟨√m⟩² = 1.5. Summed over the polar modes, α is 3.40, and with a mean phonon of 48 meV the length √(ħ/2mω) is 7.4 Å. The polaron is bound by 171 meV, and its mass is 3.2. With the band's anisotropy, the coupling is taken to add to the polaron's mass as α = 3.75 would in a round band."]}, "run_times": {"this_property": ["r²SCAN DFPT Γ-point phonons, permittivity and Born charges with their ground state (24 atoms, 48 k-points, 192-point k-mesh for the field's response in a reduced basis): 4.1 min on one H100 GPU.", "r²SCAN single point with band energies (24 atoms, 24 k-points, bands at 105 k-points): 16 s on 16 vCPUs (AMD EPYC).", "Together these used 4.3 vCPU-minutes and 4.1 min of an H100."]}}